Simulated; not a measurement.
{"material": "amorphous Ni₈₂P₁₁Zr₇", "nominal_atomic_percent": {"Ni": 82.0, "P": 11.0, "Zr": 7.0}, "how_its_cells_were_made": "The learned potential PET-MAD-S 1.6 cooled 6 melts of about 100 atoms (starting temperature 1600 to 1800 K) at 18 to 19 K/ps, with its pressure corrected to DFT's, to 45% of their starting temperature, and then to 300 K in a few ps. VASP, in r²SCAN at one k-point, with collinear spin from a ferromagnetic start, then relaxed each glass's atoms and volume at 0 K. So fast a quench leaves more disorder than a real glass has, and the composition may really crystallise or unmix.", "cell": "Number 2 of 6. One cell's values scatter about the glass's.", "atoms_in_the_cell": {"Ni": 80, "P": 10, "Zr": 7}, "structure": {"method": "A learned potential's quench, relaxed in r²SCAN by VASP.", "cubic_cell_side_angstrom": 10.35, "positions_angstrom": {"Ni": [[1.03, 9.22, 5.23], [2.73, 4.54, 7.65], [0.12, 2.32, 4.66], [7.04, 5.4, 4.49], [8.36, 2.8, 1.09], [5.56, 0.1, 9.96], [1.29, 0.06, 8.92], [4.5, 8.32, 3.34], [0.2, 2.04, 2.13], [4.77, 4.39, 3.77], [10.31, 10.21, 3.11], [1.53, 0.24, 1.12], [2.55, 6.48, 9.4], [6.5, 5.4, 8.51], [3.07, 5.1, 5.42], [9.64, 6.68, 0.2], [9.25, 0.24, 5.45], [6.37, 9.5, 2.61], [9.53, 5.39, 4.08], [0.45, 6.44, 2.25], [6.92, 7.93, 4.37], [3.37, 7.46, 1.17], [7.53, 1.8, 6.44], [6.14, 7.94, 8.61], [4.95, 6.46, 4.94], [1.73, 8.45, 2.86], [4.35, 6.39, 7.56], [3.65, 2.57, 4.9], [0.47, 7.95, 8.85], [9.78, 0.73, 0.03], [4.55, 4.12, 9.06], [3.05, 0.41, 5.94], [7.28, 6.64, 0.11], [8.17, 7.9, 1.95], [8.35, 1.56, 3.5], [2.41, 8.86, 7.39], [4.01, 4.55, 1.39], [8.28, 3.45, 4.98], [5.74, 8.36, 0.67], [10.17, 7.27, 6.54], [6.35, 4.31, 0.38], [5.26, 1.25, 6.3], [6.63, 6.72, 6.6], [3.51, 2.36, 7.37], [8.31, 0.09, 1.59], [9.07, 0.69, 7.98], [3.02, 7.71, 5.25], [7.48, 1.39, 9.83], [8.48, 6.84, 8.33], [2.03, 1.05, 3.58], [6.37, 1.43, 1.95], [9.66, 7.88, 3.95], [0.19, 4.26, 0.9], [6.88, 0.02, 5.03], [2.37, 3.98, 10.0], [9.58, 2.75, 9.34], [1.98, 6.6, 7.02], [7.52, 3.27, 8.28], [9.61, 2.88, 6.93], [3.94, 8.54, 9.36], [8.46, 5.41, 1.86], [3.15, 6.22, 3.17], [4.13, 0.12, 8.08], [1.31, 2.61, 8.23], [0.87, 0.97, 6.61], [6.68, 0.0, 7.8], [1.19, 6.55, 4.59], [0.01, 8.78, 1.05], [2.69, 2.36, 1.63], [6.88, 3.75, 2.7], [4.93, 6.27, 10.06], [8.16, 8.76, 6.78], [8.47, 4.76, 9.82], [4.91, 2.42, 0.46], [6.17, 2.36, 4.43], [4.72, 0.51, 3.94], [0.57, 4.69, 5.95], [5.58, 2.05, 8.53], [8.47, 4.99, 6.77], [3.11, 1.57, 9.64]], "P": [[8.43, 6.79, 5.44], [1.09, 2.21, 0.05], [2.06, 5.62, 1.06], [1.83, 2.93, 6.01], [10.32, 9.39, 7.23], [2.97, 9.58, 4.18], [8.33, 9.56, 3.62], [1.93, 8.71, 10.28], [9.23, 3.57, 2.96], [4.58, 2.53, 2.73]], "Zr": [[8.23, 9.05, 9.7], [5.56, 4.07, 6.4], [1.74, 4.06, 3.4], [3.94, 10.18, 1.49], [0.26, 5.2, 8.52], [5.86, 6.31, 2.33], [5.1, 8.84, 6.25]]}}, "density": {"method": "The volume that VASP's r²SCAN gave after the learned potential's quench.", "known_error": "Against 31 measured amorphous metals it was 3% high on average, and its root-mean-square error in a change was 9%.", "g_per_cm3": 8.45}}